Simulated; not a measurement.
{"formula": "Ag3PTe4", "space_group": "Pmn2_1", "property": "band gap", "method": {"name": "HSE06, without phonons or spin–orbit coupling, but for the values that name the coupling", "program": "dft", "known_error": "In our tests on 80 compounds of Cu or Ag, HSE06 missed the measured gap by 0.35 eV on average, and was usually too narrow."}, "notes": ["The change that spin–orbit coupling makes to the gap is from HSE06 made self-consistent with it.", "The remaining notes are on the crystal's structure and ground state.", "The ground state's two gaps alone don't show whether spin–orbit coupling has inverted the bands."], "values": {"band_gap_eV": 0.64, "gap_type": "direct", "valence_top_at": "Γ", "conduction_bottom_at": "Γ", "least_direct_gap_eV": 0.64, "band_gap_with_spin_orbit_eV": 0.49, "least_direct_gap_with_spin_orbit_eV": 0.49}, "structure": {"cell": {"a": 8.651, "b": 7.583, "c": 7.243}, "sites": [["Ag", "2a", 0, 0.1494, 0], ["Ag", "4b", 0.2335, 0.3052, 0.4507], ["P", "2a", 0, 0.819, 0.4723], ["Te", "2a", 0, 0.1173, 0.6102], ["Te", "2a", 0, 0.8065, 0.1286], ["Te", "4b", 0.2344, 0.6547, 0.5783]], "relaxed_in": "r²SCAN+rVV10", "starting_structure": "a calculated one from the Open Quantum Materials Database"}, "ground_state": {"method": "r²SCAN+rVV10", "program": "dft", "energy_above_hull_meV_per_atom": 83, "band_gap_eV": 0.17, "band_gap_with_spin_orbit_eV": 0.06, "magnetic_order": "none"}, "run_times": {"this_property": ["HSE06 single point with band energies, 2 runs (16 atoms, 36 k-points): 63 s (bands at 5 k-points) and 70 s (bands at 4 k-points) on 32 vCPUs (AMD EPYC).", "HSE06 single point with band energies, 4 runs (16 atoms): from 37 s (8 k-points, bands at 3 k-points) to 79 s (3×3×3 k-mesh, bands at 6 k-points) on 16 vCPUs, summing to 3.9 min.", "HSE06 single point (16 atoms, 36 k-points): 1.8 min on 32 vCPUs (AMD EPYC).", "HSE06 single point, 2 runs (16 atoms): 64 s (8 k-points) and 2.0 min (3×3×3 k-mesh) on 16 vCPUs (AMD EPYC).", "HSE06+SOC single point (16 atoms, 3×3×3 k-mesh): 3.2 min on 32 vCPUs (AMD EPYC).", "HSE06+SOC single point with band energies (16 atoms, 3×3×3 k-mesh, bands at 7 k-points): 36 min on 8 vCPUs (AMD EPYC).", "Together these used 10 vCPU-hours."]}}